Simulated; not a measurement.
{"formula": "Tl4SIF", "space_group": "P2_1/m", "property": "Bader charges", "method": {"name": "r²SCAN+rVV10, with Bader's analysis of the density", "program": "our DFT code", "known_error": "In our tests on over 100 crystals, our DFT code's and VASP's mean charges of an element differed by 0.01 e in the median, and by about 0.3 e at most, in perchlorates, where our DFT code's match a calculation with all the electrons."}, "notes": ["Sites are numbered by element in the order of the structure's list, and are given only where an element's atoms differ by 0.05 e or more.", "A Bader charge is not an oxidation state: in a salt it's usually smaller, and in an alloy it also counts how the atoms share the space.", "Our own script averages the atoms' charges, and gives any maximum of the density on a bond between two like atoms of a non-metal or metalloid to those atoms.", "The values leave out spin–orbit coupling.", "The remaining notes are on the crystal's structure and ground state.", "Without spin–orbit coupling, the gap in r²SCAN+rVV10 of a halide of Tl or Pb is typically about 10% too narrow.", "With spin–orbit coupling a gap in r²SCAN+rVV10 is usually too narrow, so it needn't be nearer the real one than the gap without."], "values": {"mean_charges_e": {"Tl": 0.6, "S": -1.01, "I": -0.6, "F": -0.79}, "charges_of_unlike_sites_e": {"Tl1": 0.6, "Tl2": 0.64, "Tl3": 0.58}, "mean_basin_volumes_Å3": {"Tl": 29.8, "S": 29.1, "I": 44.7, "F": 14.6}}, "structure": {"cell": {"a": 6.426, "b": 6.881, "c": 9.698, "beta": 104.66}, "sites": [["Tl", "2e", 0.1354, 0.25, 0.0581], ["Tl", "2e", 0.7672, 0.25, 0.6151], ["Tl", "4f", 0.3838, 0.5091, 0.7766], ["S", "2e", 0.6872, 0.25, 0.9798], ["I", "2e", 0.1415, 0.25, 0.4197], ["F", "2e", 0.113, 0.25, 0.7953]], "relaxed_in": "r²SCAN+rVV10", "starting_structure": "a calculated one from the Alexandria database"}, "ground_state": {"method": "r²SCAN+rVV10", "program": "our DFT code", "energy_above_hull_meV_per_atom": 42, "magnetic_order": "none"}, "run_times": {"this_property": ["Our DFT code, r²SCAN+rVV10 single point with Bader charges (14 atoms, 90 k-points): 19 s on 16 vCPUs (Intel Xeon)."]}}